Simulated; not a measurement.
{"formula": "Sc2Ru3Al", "space_group": "Cmmm", "property": "orbital make-up of the electronic states", "method": {"name": "r²SCAN, with Löwdin's projections of the states", "program": "our DFT code", "known_error": "In our tests on 61 crystals, our DFT code and VASP agreed within 0.05 eV on a centre and 1 point on a share nine times in ten, but another choice of orbitals often changes a share by 10 to 60% of itself, and typically moves a centre by 0.1 eV, or by 0.3 for an early metal's d and 0.7 for a metal's p."}, "notes": ["Our DFT code projects the states on free atoms' orbitals, made orthogonal by Löwdin's method, and our own script averages over energy, so counts and shares are approximate.", "A shell's centre is the mean energy of the middle 80% of its filled states, over all its element's atoms, and its marks are the means around their 10% and 90% points. Its count includes its share of the bonds, so a formally empty shell has one too.", "Energies are from the Fermi level, and states are counted down to −12 eV, or −17 for Sc 3d and Al 3p. A shell may have gaps between its marks, so its centre is a mean and needn't be a level. Weight in a distant band can pull a mark far out, and the centre too.", "Densities of states are of both spins, and are converged to about 5%, except beside narrow peaks and in dips. Those at the Fermi level are averaged over about 0.1 eV, so beside a steep edge they take in its tail.", "The rest of the states lies in shells that aren't named, such as most elements' outer s, or in no orbital, as between the atoms. Most metals' empty p shells aren't projected on, so their neighbours' counts and shares take in part of that weight.", "The d shell of Sc is wide enough to take in part of the neighbours' states, so its weight in the filled states and at the Fermi level can be too high."], "structure": {"cell": {"a": 4.365, "b": 13.228, "c": 3.173}, "sites": [["Sc", "4i", 0, 0.3372, 0], ["Ru", "2c", 0.5, 0, 0.5], ["Ru", "4j", 0, 0.1602, 0.5], ["Al", "2a", 0, 0, 0]], "relaxed_in": "r²SCAN", "starting_structure": "a calculated one from the Alexandria database"}, "values": {"filled_shells": {"Sc 3d": {"electrons_per_atom": 1.8, "centre_eV": -1.95, "lower_mark_eV": -3.6, "upper_mark_eV": -0.5}, "Ru 4d": {"electrons_per_atom": 7.6, "centre_eV": -1.78, "lower_mark_eV": -3.4, "upper_mark_eV": -0.4}, "Al 3p": {"electrons_per_atom": 2.1, "centre_eV": -3.01, "lower_mark_eV": -5.1, "upper_mark_eV": -0.6}}, "states_at_the_fermi_level_per_eV_per_atom": 0.77, "mean_states_per_eV_per_atom_in_ranges_from_the_fermi_level": {"−1.5 to 0 eV": 1.42, "−0.3 to 0 eV": 1.07, "0 to 0.3 eV": 0.6, "0 to 1.5 eV": 0.33}, "shares_at_the_fermi_level_percent": {"Ru 4d": 69, "Sc 3d": 13, "Al 3p": 6, "the rest": 12}, "states_at_the_fermi_level_per_eV_per_atom_of_its_element": {"Sc 3d": 0.3, "Ru 4d": 1.06, "Al 3p": 0.28}}, "ground_state": {"method": "r²SCAN", "program": "our DFT code", "energy_above_hull_meV_per_atom": 17, "magnetic_order": "none"}, "notes_on_the_results": {"notes": ["Within 1.5 eV of the Fermi level the density of states, per eV and atom and averaged over about 0.1 eV, is highest (1.85) at −1.30 eV. Within 1.5 eV of the Fermi level it is lowest (0.048) at the upper end of that range."]}, "run_times": {"this_property": ["Our DFT code, r²SCAN single point with density of states (6 atoms, 891 k-points, 5,376-point k-mesh for the density of states): 18 s on 16 vCPUs (AMD EPYC)."]}}